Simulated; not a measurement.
{"material": "amorphous Ta₉₄Ga₆ oxide", "family": "optical oxide films and glasses", "design": {"base": "Ta", "second": "Ga", "second_percent": 6, "third": null, "third_percent": 0, "fourth": null, "fourth_percent": 0}, "nominal_atomic_percent": {"Ga": 1.74, "O": 70.93, "Ta": 27.33}, "method": "One cell of this glass, which learned potentials quenched from the melt and DFT then relaxed. One cell's values scatter about the glass's. Springs kept the hot anions from pairing. So fast a quench leaves more disorder than a real glass has, and the composition may really crystallise or unmix. VASP then calculated the cells in r²SCAN+rVV10 at one k-point, without spin. A cell counts as relaxed if no force is over 0.15 eV/Å. A learned potential proposes how the ions follow a strain or a field, and directions in which it slides are pinned. That can leave one cell's modulus a fifth too high. The moduli are Voigt's averages, an upper bound. Neighbours are counted within 1.32 times the cation's usual distance to its three nearest anions, and their means are over the cations. The mean bond length averages each kind of bond's median. The formation energy is from the elements' crystals and molecules, whose runs had their own cutoff and k-meshes, with no correction. The electrons' responses are plain r²SCAN's. The spectrum is of independent electrons on a finer mesh, with the empty bands raised by HSE06's shift. Tauc's line is fitted where α is 30,000 to 200,000 per cm, and no gap is given where it ends well below the cells' lowest transitions. The index is at 633 nm, from ε∞ in a finite field, with that spectrum's dispersion.", "check_against_measurements": {"summary": "Against measurements on dense films and bulk glasses of oxides and oxynitrides, this method's mean error, and its root-mean-square error in a change, were: density 1% low and 5% (45 cases); Young's modulus 18% low and 21% (29 cases); index 1% high and 3% (34 cases); dielectric constant κ 3% low and 37% (76 cases); Tauc gap 13% low and 23% (31 cases, and 1 with no value). Over amorphous materials of all sorts, they were 1% high and 2% for 50 bond lengths, and 1% high and 13% for 53 coordination numbers. No formation energy or thermal conductivity was compared.", "properties": {"density": {"bar": "met", "least_change_taken_as_resolved": "12%"}, "Young's modulus": {"bar": "missed, with an error in a change of 21% (23% among films), against a bar of 11% and 64% for predicting no change", "least_change_taken_as_resolved": "26%"}, "refractive index": {"bar": "missed, with an error in a change of 4.1% among films, against a bar of 3.5% and 19% for predicting no change", "least_change_taken_as_resolved": "7%"}, "dielectric constant κ": {"bar": "missed, with an error in a change of 37% (45% among films), against a bar of 15% and 90% for predicting no change", "least_change_taken_as_resolved": "57%"}, "Tauc gap": {"bar": "missed, with an error in a change of 23%, against a bar of 9% and 39% for predicting no change", "least_change_taken_as_resolved": "26%"}, "mean bond length": {"bar": "missed, with an error in a change of 2.7% among films, against a bar of 2% and 22% for predicting no change", "least_change_taken_as_resolved": "4%"}, "mean coordination number": {"bar": "missed, with an error in a change of 13% (15% among films), against a bar of 10% and 69% for predicting no change", "least_change_taken_as_resolved": "17%"}}}, "atoms_in_the_cell": {"Ga": 2, "O": 73, "Ta": 28}, "density_g_per_cm3": 7.229, "youngs_modulus_gpa": 83.34, "mean_coordination": 5.567, "mean_bond_length_angstrom": 1.949, "formation_energy_ev_per_atom": -2.947, "bulk_modulus_gpa": 60.086, "shear_modulus_gpa": 32.841, "failures": [], "structure_from_the_learned_potential": {"cubic_cell_side_angstrom": 11.38, "positions_angstrom": {"Ga": [[6.328, 0.289, 6.804], [5.739, 10.883, 3.84]], "O": [[1.336, 0.249, 0.432], [2.72, 11.347, 4.317], [5.93, 10.881, 1.934], [7.919, 9.578, 0.863], [0.24, 9.488, 0.071], [9.458, 7.928, 3.851], [1.102, 10.646, 7.049], [9.723, 0.315, 0.543], [4.515, 6.935, 10.245], [2.637, 7.848, 2.487], [8.492, 10.821, 9.48], [4.634, 9.266, 3.914], [9.709, 8.385, 9.615], [8.476, 5.735, 5.466], [10.639, 5.663, 10.981], [7.112, 8.313, 3.136], [3.429, 2.659, 5.898], [2.202, 8.771, 5.254], [7.652, 1.348, 5.989], [1.122, 8.955, 9.156], [4.995, 6.278, 2.64], [6.909, 10.051, 7.387], [11.376, 0.228, 9.41], [5.432, 1.063, 8.184], [9.105, 2.91, 4.681], [1.295, 3.124, 0.751], [10.62, 3.729, 2.045], [0.078, 6.612, 8.766], [0.163, 1.097, 2.619], [9.689, 10.249, 7.242], [6.042, 6.868, 5.362], [7.096, 8.165, 9.586], [6.636, 3.79, 4.631], [9.456, 1.568, 8.25], [5.432, 8.489, 0.64], [3.046, 5.179, 9.131], [5.117, 3.722, 8.801], [4.801, 4.756, 6.412], [11.229, 8.043, 6.479], [9.769, 2.655, 10.945], [0.725, 3.317, 4.535], [7.524, 11.353, 3.757], [3.22, 9.341, 10.649], [9.6, 10.191, 2.462], [11.226, 6.061, 4.953], [7.333, 0.809, 0.136], [2.895, 2.483, 8.396], [8.116, 1.903, 2.365], [0.376, 3.757, 9.638], [10.337, 4.145, 7.098], [7.725, 6.963, 0.921], [2.778, 2.432, 3.096], [1.878, 4.847, 6.694], [3.293, 10.411, 1.888], [8.67, 7.934, 6.936], [5.453, 1.68, 3.618], [6.687, 5.781, 7.865], [1.47, 4.984, 2.758], [4.786, 0.238, 10.852], [3.054, 5.868, 4.4], [8.833, 4.942, 9.323], [1.61, 7.039, 10.922], [7.649, 3.642, 7.163], [7.431, 2.493, 9.624], [2.807, 0.18, 9.305], [2.852, 7.775, 7.812], [3.497, 5.239, 0.775], [10.269, 7.696, 1.034], [5.051, 0.094, 5.476], [0.775, 9.83, 2.882], [6.222, 5.211, 10.649], [10.798, 1.424, 6.134], [4.085, 2.87, 10.903]], "Ta": [[2.854, 7.691, 9.737], [6.665, 5.135, 6.047], [8.008, 11.377, 1.732], [7.439, 2.108, 4.095], [11.073, 7.668, 10.609], [6.424, 7.241, 10.999], [9.306, 2.625, 6.52], [2.476, 9.622, 3.547], [3.027, 6.061, 2.47], [1.412, 8.786, 6.983], [3.429, 4.03, 7.456], [9.672, 7.164, 5.498], [5.589, 7.625, 3.767], [11.239, 10.917, 1.531], [4.62, 10.223, 0.653], [11.014, 3.86, 0.189], [1.429, 10.672, 10.201], [1.343, 5.033, 4.872], [10.672, 4.965, 8.802], [3.748, 1.581, 4.465], [8.798, 8.324, 1.971], [8.285, 9.233, 8.337], [10.845, 0.205, 7.555], [7.097, 4.25, 8.98], [4.192, 1.516, 9.443], [4.254, 4.683, 10.515], [8.689, 1.163, 10.248], [0.881, 2.832, 2.632]]}}, "structure_relaxed_by_dft": {"cubic_cell_side_angstrom": 11.355, "positions_angstrom": {"Ga": [[6.305, 0.286, 6.797], [5.694, 10.904, 3.826]], "O": [[1.332, 0.245, 0.432], [2.656, 11.342, 4.329], [5.92, 10.849, 1.913], [7.9, 9.528, 0.823], [0.242, 9.476, 0.06], [9.456, 7.919, 3.815], [1.109, 10.588, 7.053], [9.687, 0.287, 0.512], [4.533, 6.914, 10.291], [2.665, 7.828, 2.533], [8.453, 10.778, 9.441], [4.599, 9.296, 3.913], [9.706, 8.351, 9.557], [8.456, 5.708, 5.433], [10.651, 5.653, 10.905], [7.09, 8.316, 3.127], [3.375, 2.69, 5.914], [2.191, 8.732, 5.246], [7.626, 1.355, 5.966], [1.14, 8.905, 9.164], [5.002, 6.253, 2.635], [6.868, 10.007, 7.359], [11.346, 0.199, 9.39], [5.454, 1.102, 8.18], [9.072, 2.915, 4.652], [1.308, 3.089, 0.751], [10.591, 3.733, 2.013], [0.192, 6.613, 8.729], [0.134, 1.083, 2.603], [9.648, 10.22, 7.211], [6.027, 6.878, 5.335], [7.084, 8.145, 9.579], [6.58, 3.784, 4.622], [9.425, 1.552, 8.221], [5.419, 8.476, 0.692], [3.049, 5.256, 9.147], [5.102, 3.744, 8.794], [4.771, 4.785, 6.424], [11.182, 8.012, 6.466], [9.785, 2.627, 10.899], [0.691, 3.291, 4.542], [7.496, 11.34, 3.757], [3.225, 9.308, 10.627], [9.543, 10.175, 2.455], [11.203, 6.05, 4.921], [7.297, 0.797, 0.107], [2.877, 2.53, 8.436], [8.082, 1.888, 2.336], [0.422, 3.742, 9.585], [10.317, 4.146, 7.063], [7.716, 6.891, 0.965], [2.757, 2.446, 3.109], [1.826, 4.875, 6.722], [3.263, 10.409, 1.896], [8.637, 7.894, 6.913], [5.409, 1.658, 3.597], [6.673, 5.791, 7.841], [1.457, 4.961, 2.753], [4.785, 0.23, 10.815], [3.075, 5.79, 4.401], [8.857, 4.961, 9.264], [1.619, 7.029, 10.956], [7.62, 3.642, 7.141], [7.447, 2.521, 9.627], [2.819, 0.209, 9.269], [2.882, 7.751, 7.793], [3.498, 5.198, 0.785], [10.264, 7.67, 1.016], [4.997, 0.125, 5.489], [0.75, 9.778, 2.867], [6.245, 5.207, 10.636], [10.768, 1.422, 6.111], [4.13, 2.865, 10.922]], "Ta": [[2.852, 7.608, 9.71], [6.648, 5.146, 6.023], [7.952, 11.335, 1.718], [7.409, 2.107, 4.077], [11.08, 7.674, 10.575], [6.422, 7.239, 11.014], [9.281, 2.623, 6.497], [2.46, 9.609, 3.552], [3.036, 6.026, 2.474], [1.409, 8.727, 6.983], [3.4, 4.058, 7.453], [9.651, 7.145, 5.462], [5.551, 7.641, 3.746], [11.197, 10.865, 1.523], [4.574, 10.192, 0.638], [11.023, 3.845, 0.155], [1.465, 10.651, 10.175], [1.337, 5.005, 4.872], [10.711, 4.978, 8.756], [3.708, 1.589, 4.486], [8.774, 8.28, 1.949], [8.257, 9.189, 8.304], [10.823, 0.188, 7.528], [7.121, 4.266, 8.963], [4.208, 1.551, 9.446], [4.288, 4.688, 10.502], [8.685, 1.136, 10.222], [0.852, 2.822, 2.634]]}}, "run_times": ["melt and quench on the learned potential PET-MAD-S 1.6 (with VASP's single points, to correct its pressure), 6 runs (97 to 103 atoms): 5,854 to 8,762 s each on 4 vCPUs (Intel Xeon).", "r²SCAN+rVV10 relaxation in VASP, 6 runs (97 to 103 atoms): 805 to 3,330 s each on 16 vCPUs (AMD EPYC, Intel Xeon).", "r²SCAN response to a field in VASP, 4 runs (97 to 103 atoms): 1,233 to 3,570 s each on 16 vCPUs (AMD EPYC, Intel Xeon).", "r²SCAN+rVV10 force constants in VASP, 4 runs (97 to 103 atoms): 964 to 1,588 s each on 16 vCPUs (AMD EPYC, Intel Xeon).", "r²SCAN+rVV10 elastic constants in VASP, 6 runs (97 to 103 atoms): 1,588 to 2,527 s each on 16 vCPUs (AMD EPYC, Intel Xeon).", "HSE06 levels in VASP, 4 runs (97 to 103 atoms): 245 to 421 s each on 16 vCPUs (AMD EPYC).", "r²SCAN optical spectrum in VASP, 4 runs (97 to 103 atoms): 574 to 1,198 s each on 16 vCPUs (AMD EPYC, Intel Xeon).", "r²SCAN response to a field in VASP (again, by damped steps, as the Born charges had missed their sum rule) (103 atoms): 4,244 s on 16 vCPUs (AMD EPYC)."]}